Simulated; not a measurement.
{"formula": "Mg5Ag6Al", "space_group": "Immm", "property": "orbital make-up of the electronic states", "method": {"name": "r²SCAN, with Löwdin's projections of the states", "program": "our DFT code", "known_error": "In our tests on 61 crystals, our DFT code and VASP agreed within 0.05 eV on a centre and 1 point on a share nine times in ten, but another choice of orbitals often changes a share by 10 to 60% of itself, and typically moves a centre by 0.1 eV, or by 0.3 for an early metal's d and 0.7 for a metal's p."}, "notes": ["Our DFT code projects the states on free atoms' orbitals, made orthogonal by Löwdin's method, and our own script averages over energy, so counts and shares are approximate.", "A shell's centre is the mean energy of the middle 80% of its filled states, over all its element's atoms, and its marks are the means around their 10% and 90% points. Its count includes its share of the bonds, so a formally empty shell has one too.", "Energies are from the Fermi level, and states are counted down to −12 eV, or −17 for Al 3p. A shell may have gaps between its marks, so its centre is a mean and needn't be a level. Weight in a distant band can pull a mark far out, and the centre too.", "Densities of states are of both spins, and are converged to about 5%, except beside narrow peaks and in dips. Those at the Fermi level are averaged over about 0.1 eV, so beside a steep edge they take in its tail."], "caution": "Some of these results are doubtful; see the notes after them.", "structure": {"cell": {"a": 4.611, "b": 6.65, "c": 13.796}, "sites": [["Mg", "2a", 0, 0, 0], ["Mg", "4i", 0, 0, 0.328], ["Mg", "4j", 0.5, 0, 0.165], ["Ag", "4h", 0, 0.235, 0.5], ["Ag", "8l", 0, 0.2578, 0.1617], ["Al", "2d", 0.5, 0, 0.5]], "relaxed_in": "r²SCAN", "starting_structure": "a calculated one from the Alexandria database"}, "values": {"filled_shells": {"Ag 4d": {"electrons_per_atom": 9.9, "centre_eV": -5.54, "lower_mark_eV": -6.3, "upper_mark_eV": -4.7}, "Al 3p": {"electrons_per_atom": 3.2, "centre_eV": -3.26, "lower_mark_eV": -6.6, "upper_mark_eV": -0.7}}, "states_at_the_fermi_level_per_eV_per_atom": 0.26, "mean_states_per_eV_per_atom_in_ranges_from_the_fermi_level": {"−1.5 to 0 eV": 0.29, "−0.3 to 0 eV": 0.25, "0 to 0.3 eV": 0.24, "0 to 1.5 eV": 0.24}, "shares_at_the_fermi_level_percent": {"Al 3p": 13, "Ag 4d": 6, "the rest": 81}, "states_at_the_fermi_level_per_eV_per_atom_of_its_element": {"Ag 4d": 0.029, "Al 3p": 0.41}}, "ground_state": {"method": "r²SCAN", "program": "our DFT code", "energy_above_hull_meV_per_atom": 0, "magnetic_order": "none"}, "notes_on_the_results": {"notes": ["Within 1.5 eV of the Fermi level the density of states, per eV and atom and averaged over about 0.1 eV, is highest (0.32) at −0.85 eV. Within 1.5 eV of the Fermi level it is lowest (0.22) at +0.55 eV.", "The rest of the states lies in shells that aren't named, such as most elements' outer s, or in no orbital, as between the atoms. At the Fermi level it is so large that the named shells are a poor description. Most metals' empty p shells aren't projected on, so their neighbours' counts and shares take in part of that weight."]}, "run_times": {"this_property": ["Our DFT code, r²SCAN single point with density of states (12 atoms, 8×8×8 k-mesh, 15×15×15 k-mesh for the density of states): 50 s on 16 vCPUs (AMD EPYC)."]}}